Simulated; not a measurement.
{"formula": "NaUO3Cl", "space_group": "P2_1/m", "property": "effective masses", "method": {"name": "r²SCAN+rVV10 without spin–orbit coupling or phonons, as the bare bands' conductivity masses, averaged over each edge's carriers at 300 K", "program": "The DFT code and BoltzTraP2 26.3.1"}, "notes": ["The layers lie in the ab plane.", "A carrier's mass is the harmonic mean over directions.", "The distance to the next band is the least at one k-point, among the states within 0.1 eV of the edge.", "Values are capped at 50 mₑ. A heavier mass is only rough, and the interpolation's noise can make it far too light.", "In reality an actinide's 5f bands are much changed by spin–orbit coupling and by correlation, which are left out, so the figures for any edge that is made of them are only a rough guide.", "Coordinates of k are in the reciprocal axes of the conventional cell.", "The remaining notes are on the crystal's structure and ground state.", "Where empty 5f levels set the gap, that in r²SCAN+rVV10 can be far narrower than a hybrid functional's, and we haven't tested it against measurement.", "With spin–orbit coupling a gap in r²SCAN+rVV10 is usually too narrow, so it needn't be nearer the real one than the gap without."], "caution": "Some of these results are doubtful; see the notes after them.", "structure": {"cell": {"a": 6.15, "b": 4.009, "c": 8.674, "beta": 94.12}, "sites": [["Na", "2e", 0.118, 0.25, 0.1841], ["U", "2e", 0.3981, 0.25, 0.8262], ["O", "2e", 0.1237, 0.25, 0.8974], ["O", "2e", 0.5156, 0.25, 0.0859], ["O", "2e", 0.6678, 0.25, 0.7525], ["Cl", "2e", 0.7736, 0.25, 0.3866]], "relaxed_in": "r²SCAN+rVV10", "starting_structure": "a calculated one, made by putting other elements into a structure from the Materials Project or the Crystallography Open Database and relaxing it with the learned potential PET-OMat"}, "values": {"electron_mass_mₑ": 9.8, "electron_masses_by_direction_mₑ": {"along b": 3.3, "at 7° from [101]": "over 50", "at 26° from a": "over 50"}, "electron_mass_within_layers_mₑ": 6.6, "electron_density_of_states_mass_mₑ": 25, "effective_density_of_conduction_states_at_300_K_per_cm3": 3.1e+21, "conduction_bottom_at": "near k = (0.5, 0.17, −0.5)", "distance_to_the_next_conduction_band_eV": 0.0, "hole_mass_mₑ": 5.0, "hole_masses_by_direction_mₑ": {"along a": 3.2, "along b": 3.5, "normal to the ab plane": "over 50"}, "hole_mass_within_layers_mₑ": 3.3, "hole_density_of_states_mass_mₑ": 5.8, "effective_density_of_valence_states_at_300_K_per_cm3": 3.5e+20, "valence_top_at": "zone-boundary point k = (0, 0, 0.5)", "distance_to_the_next_valence_band_eV": 0.1}, "ground_state": {"method": "r²SCAN+rVV10", "program": "dft", "energy_above_hull_meV_per_atom": 22, "magnetic_order": "none"}, "notes_on_the_results": {"notes": ["The conduction band comes within 0.02 eV of its bottom at a point near k = (0.3, 0.18, −0.37) too.", "Electrons, whose edge lies at a point near k = (0.5, 0.17, −0.5): 3.31 mₑ along b, 340 at 7° from [101] and 4000 at 26° from a, with a harmonic mean of 9.83. Within the layers the mass runs from 3.31 mₑ along b to 1300 along a, with a harmonic mean of 6.61, or 6.21 with the heavier counted as 50. Their band comes within 0.02 eV of that edge at a point near k = (0.3, 0.18, −0.37). Their density-of-states mass, with all bands and valleys, is 24.7 mₑ. At the edge's own wavevector, the next band lies 0.04 eV higher. Among the states within 0.1 eV of the edge, that vertical distance falls to zero.", "Holes, whose edge lies at the zone-boundary point k = (0, 0, 0.5): 3.21 mₑ along a, 3.48 along b and 150 normal to the ab plane, with a harmonic mean of 4.96. Within the layers the mass runs from 3.21 mₑ along a to 3.48 along b, with a harmonic mean of 3.34. Their density-of-states mass, with all bands and valleys, is 5.84 mₑ. At the edge's own wavevector, the next band lies 0.24 eV lower. Among the states within 0.1 eV of the edge, that vertical distance falls to about 0.10 eV.", "HSE06 puts the conduction bottom near k = (0.3, 0.18, −0.37), so the electrons' masses may differ from these.", "HSE06 puts the valence top at zone-boundary point k = (0.5, 0, −0.5), so the holes' masses may differ from these.", "With spin–orbit coupling the valence top is at Γ, so the holes' masses may differ from these."], "on_the_method": {"known_error": "We have no test on bands as narrow as its electrons' and holes', whose masses depend strongly on the functional, and whose real carriers often hop as small polarons."}}, "run_times": {"this_property": ["r²SCAN+rVV10 single point with band energies, 5 runs (12 atoms, 48 k-points): from 11 s (bands at 293 k-points) to 39 s (bands at 320 k-points) on 16 vCPUs (Intel Xeon), summing to 1.8 min.", "r²SCAN+rVV10 single point with band energies (12 atoms, 48 k-points, bands at 1 k-point): 13 s on 4 vCPUs (Intel Xeon).", "BoltzTraP2, band interpolation and Boltzmann transport (12 atoms, 9 bands, 562 irreducible k-points): 10 s on 4 vCPUs (AMD EPYC).", "Together these used 30 vCPU-minutes."]}}